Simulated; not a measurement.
{"formula": "CaNi4As3", "space_group": "P4/mmm", "property": "phonon-limited electrical resistivity", "method": {"name": "Harmonic phonons and their coupling to the electrons by linear response in r²SCAN, without spin–orbit coupling, and then the Boltzmann equation, whose result our own script scales to the converged plasma energy", "program": "dft", "known_error": "In our tests it gave 0.35 to 1.6 times the measured resistivities of 37 compounds, and typically 0.85 times."}, "notes": ["The mesh of phonons stands for a supercell 11 Å wide. The electrons' smearing of 0.4 eV, with which the phonons were calculated, can hide a weak charge-density wave. For the sums over the Fermi surface, the phonons and their coupling were interpolated onto a much denser mesh.", "The resistivity that is given without an axis is the inverse of the conductivity's mean over directions, the mean free path is a mean too, and the plasma energy a root mean square.", "Spin fluctuations are left out, and if they are strong here they would add to the resistivity.", "In our tests on 20 superconductors, λ in r²SCAN was typically 1.5 times the value inferred from experiment."], "caution": "Some of these results are doubtful; see the notes after them.", "structure": {"cell": {"a": 3.988, "c": 7.609}, "sites": [["Ca", "1a", 0, 0, 0], ["Ni", "4i", 0, 0.5, 0.3291], ["As", "1b", 0, 0, 0.5], ["As", "2h", 0.5, 0.5, 0.172]], "relaxed_in": "r²SCAN", "starting_structure": "a calculated one from the Alexandria database"}, "values": {"resistivity_300K_microohm_cm": 34, "resistivity_by_axis_300K_microohm_cm": {"a": 31, "c": 45}, "resistivity_rise_300K_percent_per_K": 0.35, "resistivity_77K_microohm_cm": 6.6, "resistivity_of_8nm_wire_along_best_of_three_axes_300K_microohm_cm": 40, "current_weighted_mean_free_path_300K_nm": 3.4, "drude_lifetime_300K_fs": 7.0, "electronic_thermal_conductivity_by_wiedemann_franz_300K_W_per_m_K": 21, "plasma_energy_eV": 4.5, "plasma_energy_by_axis_eV": {"a": 4.8, "c": 3.8}, "root_mean_square_fermi_speed_1e6_m_per_s": 0.41, "states_of_both_spins_at_fermi_level_per_eV_per_atom": 0.71, "electron_phonon_coupling_lambda": 0.56, "transport_electron_phonon_coupling": 0.65, "phonon_energy_below_which_half_of_the_transport_coupling_lies_meV": 10, "phonon_energy_below_which_half_of_the_resistivity_at_77K_lies_meV": 8.7}, "ground_state": {"method": "r²SCAN", "program": "dft", "energy_above_hull_meV_per_atom": 48, "magnetic_order": "none"}, "notes_on_the_results": {"notes": ["In μΩ cm, the resistivity is 1207 times the transport coupling, λ_tr, over the square of the plasma energy in eV, times 0.97 for how fully 300 K excites the phonons, and times 0.91 for the rest: the current favours the states that scatter least, and the bands change within kT of the Fermi level. The rise with temperature and the value at 77 K are by Ziman's formula, which at 77 K lay 10 to 80% above the full Boltzmann equation in our tests.", "The wire is a square one along a, the best of three directions at right angles, whose walls scatter every electron diffusely. Wires in other directions may differ: in our two tests on cubic metals, they gave up to 7% more in NiAl, and about twice as much in ReO₃.", "The mean free path isn't scaled to the converged plasma energy, and its convergence with the mesh for the Fermi surface wasn't checked. With an eighth of the points on the mesh for the Fermi surface, the resistivity comes out within 1%, and the wire's differs by under 1%. The full mesh's density of states is within 3% of the converged one. The phonons' own mesh wasn't refined. At q = (0, 0, 0.5), q = (0.5, 0, 0.5) and q = (0.5, 0.5, 0.5) in the reciprocal axes of the cell that is given, where a distortion would double the primitive cell, the phonons are merely interpolated, so an instability there could be missed."]}, "run_times": {"this_property": ["r²SCAN single point, 2 runs (8 atoms): 6 s (64 k-points) and 12 s (810 k-points) on 4 vCPUs (Intel Xeon).", "r²SCAN relaxation (8 atoms, 294 k-points, 2 steps): 12 s on 4 vCPUs (Intel Xeon).", "r²SCAN DFPT electron–phonon coupling with its ground state, Boltzmann resistivity and Eliashberg equations (8 atoms, 216 k-points, 8-point q-mesh, 4,096-point fine k- and q-mesh): 21 min on 60 vCPUs (Intel Xeon).", "Together these used 21 vCPU-hours."]}}